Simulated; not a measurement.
{"formula": "CaIrGeSi2", "space_group": "I4mm", "property": "orbital make-up of the electronic states", "method": {"name": "r²SCAN, with Löwdin's projections of the states", "program": "our DFT code", "known_error": "In our tests on 61 crystals, our DFT code and VASP agreed within 0.05 eV on a centre and 1 point on a share nine times in ten, but another choice of orbitals often changes a share by 10 to 60% of itself, and typically moves a centre by 0.1 eV, or by 0.3 for an early metal's d and 0.7 for a metal's p."}, "notes": ["Our DFT code projects the states on free atoms' orbitals, made orthogonal by Löwdin's method, and our own script averages over energy, so counts and shares are approximate.", "A shell's centre is the mean energy of the middle 80% of its filled states, over all its element's atoms, and its marks are the means around their 10% and 90% points. Its count includes its share of the bonds, so a formally empty shell has one too.", "Energies are from the Fermi level, and states are counted down to −12 eV, or −17 for Ge 4s, Ge 4p and Si 3p. A shell may have gaps between its marks, so its centre is a mean and needn't be a level. Weight in a distant band can pull a mark far out, and the centre too.", "Densities of states are of both spins, and are converged to about 5%, except beside narrow peaks and in dips. Those at the Fermi level are averaged over about 0.1 eV, so beside a steep edge they take in its tail.", "The rest of the states lies in shells that aren't named, such as most elements' outer s, or in no orbital, as between the atoms. Most metals' empty p shells aren't projected on, so their neighbours' counts and shares take in part of that weight.", "The empty d shell of Ca is projected on for the shares, and not for the counts.", "The d shell of Ca is wide enough to take in part of the neighbours' states, so its weight at the Fermi level can be too high.", "These states are calculated without spin–orbit coupling, which would split Ir 5d."], "structure": {"cell": {"a": 4.221, "c": 10.082}, "sites": [["Ca", "2a", 0, 0, 0], ["Ir", "2a", 0, 0, 0.3452], ["Ge", "2a", 0, 0, 0.5864], ["Si", "4b", 0, 0.5, 0.2415]], "relaxed_in": "r²SCAN", "starting_structure": "a calculated one from the Open Quantum Materials Database"}, "values": {"filled_shells": {"Ir 5d": {"electrons_per_atom": 8.2, "centre_eV": -3.61, "lower_mark_eV": -5.9, "upper_mark_eV": -1.4}, "Ge 4s": {"electrons_per_atom": 1.5, "centre_eV": -8.77, "lower_mark_eV": -11.7, "upper_mark_eV": -3.5}, "Ge 4p": {"electrons_per_atom": 3.1, "centre_eV": -3.51, "lower_mark_eV": -8.2, "upper_mark_eV": -0.8}, "Si 3p": {"electrons_per_atom": 2.8, "centre_eV": -4.05, "lower_mark_eV": -8.9, "upper_mark_eV": -0.8}}, "states_at_the_fermi_level_per_eV_per_atom": 0.35, "mean_states_per_eV_per_atom_in_ranges_from_the_fermi_level": {"−1.5 to 0 eV": 0.44, "−0.3 to 0 eV": 0.42, "0 to 0.3 eV": 0.3, "0 to 1.5 eV": 0.25}, "shares_at_the_fermi_level_percent": {"Si 3p": 28, "Ir 5d": 20, "Ge 4p": 17, "Ca 3d": 13, "Ge 4s": 2, "the rest": 20}, "states_at_the_fermi_level_per_eV_per_atom_of_its_element": {"Ca 3d": 0.22, "Ir 5d": 0.36, "Ge 4s": 0.029, "Ge 4p": 0.3, "Si 3p": 0.25}}, "ground_state": {"method": "r²SCAN", "program": "our DFT code", "energy_above_hull_meV_per_atom": 68, "magnetic_order": "none"}, "notes_on_the_results": {"notes": ["Within 1.5 eV of the Fermi level the density of states, per eV and atom and averaged over about 0.1 eV, is highest (0.49) at −0.95 eV. Within 1.5 eV of the Fermi level it is lowest (0.20) at +0.75 eV."]}, "run_times": {"this_property": ["Our DFT code, r²SCAN single point with density of states, 2 runs (5 atoms, 9×9×9 k-mesh, 17×17×17 k-mesh for the density of states): 34 to 38 s each on 4 vCPUs (AMD EPYC).", "Of these, the runs added for the analysis of the shells (methods run: r²SCAN) used 2.3 vCPU-minutes.", "Of these, the runs added for the analysis of the Fermi level (methods run: r²SCAN) used 2.5 vCPU-minutes.", "A calculation may also rest on runs that weren't added for it."]}}